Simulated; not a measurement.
{"material": "amorphous Ga₂O₃ on AlGaAs₂", "family": "amorphous insulators on silicon, germanium and other cubic channels", "design": {"channel": "AlGaAs2", "host": "Ga", "guest": null, "share": 0.2, "nitrogen": 0}, "what": "one periodic stack of amorphous Ga₂O₃ and AlGaAs₂(001), with two interfaces", "formula": "Al24Ga86As40O105", "method": "A stack is periodic, with two abrupt interfaces on AlGaAs₂(001), and has no native oxide, interlayer, hydrogen or fixed charge. Both of the channel's faces end in Al and Ga. The insulator has just enough extra anions to take the electrons of the faces' cut bonds. The channel is an unstrained, ordered cell of eight atoms, and not a random alloy. The insulator was melted and quenched between the faces by the learned potential PET-MAD, with every mass set to 25 u, under restraints that keep the channel whole, its back bonds free of anions, the anions apart and the film unpolarised. Then r²SCAN relaxed it for up to about eight steps at one k-point, with the channel's inner planes held, and lined up the two sides by the potentials at their atoms. The insulator's edges are medians over 6 cells of the glass alone, which PET-MAD quenched and r²SCAN relaxed. They are from PBE0 with 1/ε∞ of exact exchange, in one snapshot of PET-MAD's zero-point and 300 K vibrations. The channel's edges are HSE06's at r²SCAN's lattice, with the valence edge raised as spin–orbit coupling raises r²SCAN's. The code is our DFT code, but for the channel's lattice and spin–orbit shift and the glass's ε∞, which are VASP's.", "check_against_measurements": {"summary": "This method failed its check, against internal photoemission from one group on 12 channels and photoemission from seven groups on silicon. Between channels, a change in the insulator's conduction edge over the channel's valence edge was 0.68 eV off (root mean square), where 0.5 was allowed and predicting no change gives 0.70. A change of insulator was 0.69 eV off for electrons, against 0.64, and 0.87 for holes, against 0.92. Without silica, both were about twice as far off as predicting no change. Against internal photoemission, the conduction edges of insulators other than silica lay 0.5 eV too low on silicon, on average, and 0.5 eV too high on germanium. Barriers for holes were 0.7 eV too high on average, and Al₂O₃'s and HfO₂'s on silicon 0.9 to 2.3 eV too high. Nine of the alloy channels weren't compared, SiGe among them. The channel's gap, which the barrier for electrons subtracts, is unchecked, as are the density, the permittivity and the bonds.", "properties": {}}, "caveats": ["The potential feels no long-range field, and it sets where the ions near the interface end up, and so the interface's dipole. Melting eight pairs again in r²SCAN moved their mean barriers by up to 0.7 eV, and the standard errors leave that out.", "A stack has a gap if r²SCAN gives it over 0.3 eV at its one k-point. The others are averaged in, and the mean is unsound if they are the majority.", "By our own rule, a cell is partly crystallised if its cations' strongest Bragg peak is over half a perfect crystal's. Glassy ones have 0.15 to 0.4 of it, and some lie between.", "The hybrid's gaps of these glasses can miss those of real films by about 2 eV either way. Silica's is 9.9 eV against a measured 8.9 (Afanas'ev and Stesmans, 2000)."], "this_stack": {"electron_barrier_ev": -1.261, "hole_barrier_ev": 4.211, "r2scan_gap_at_one_k_point_ev": 0.115}, "mean_of_all_stacks": {"electron_barrier_ev": -0.785, "hole_barrier_ev": 3.735, "percent_with_a_gap": 80.0}, "partly_crystallised": false, "strongest_bragg_peak_of_the_cations": 0.219, "mean_atom_of_the_channel_faces": {"bonds_to_insulator_anions": 2.125, "bonds_to_insulator_cations": 0.375, "bonds_along_the_face": 0.0, "share_with_under_four_bonds": 0.062}, "largest_force_left_ev_angstrom": 0.153, "quench_ps": 15.0, "structure_from_learned_potential": {"lattice_angstrom": [[11.347, 0.0, 0.0], [0.0, 11.347, 0.0], [0.0, 0.0, 32.694]], "sites_fractional": [["Al", 0.0222, 0.031, 0.4386], ["Ga", 0.2422, 0.2451, 0.4262], ["Al", 0.0416, 0.5282, 0.4436], ["Ga", 0.2517, 0.7353, 0.432], ["Al", 0.5446, 0.0321, 0.4333], ["Ga", 0.7554, 0.2456, 0.4248], ["Al", 0.5405, 0.5204, 0.4354], ["Ga", 0.7448, 0.7269, 0.4312], ["As", 0.1245, 0.387, 0.3909], ["As", 0.3876, 0.1241, 0.3906], ["As", 0.1303, 0.8824, 0.3946], ["As", 0.3914, 0.6235, 0.3905], ["As", 0.6265, 0.3786, 0.388], ["As", 0.8892, 0.1228, 0.3874], ["As", 0.6329, 0.8765, 0.3917], ["As", 0.8911, 0.6188, 0.3931], ["Al", 0.0053, 0.2566, 0.3466], ["Ga", 0.2523, 0.9996, 0.3486], ["Al", 0.0057, 0.7543, 0.3499], ["Ga", 0.2567, 0.5042, 0.3478], ["Al", 0.502, 0.2539, 0.3463], ["Ga", 0.7568, 0.0012, 0.3469], ["Al", 0.5034, 0.7548, 0.3472], ["Ga", 0.7575, 0.5047, 0.348], ["As", 0.1246, 0.125, 0.3037], ["As", 0.3754, 0.375, 0.3037], ["As", 0.1246, 0.625, 0.3037], ["As", 0.3754, 0.875, 0.3037], ["As", 0.6246, 0.125, 0.3037], ["As", 0.8754, 0.375, 0.3037], ["As", 0.6246, 0.625, 0.3037], ["As", 0.8754, 0.875, 0.3037], ["Al", 0.0, 0.0, 0.2603], ["Ga", 0.25, 0.25, 0.2603], ["Al", 0.0, 0.5, 0.2603], ["Ga", 0.25, 0.75, 0.2603], ["Al", 0.5, 0.0, 0.2603], ["Ga", 0.75, 0.25, 0.2603], ["Al", 0.5, 0.5, 0.2603], ["Ga", 0.75, 0.75, 0.2603], ["As", 0.1246, 0.375, 0.2169], ["As", 0.3754, 0.125, 0.2169], ["As", 0.1246, 0.875, 0.2169], ["As", 0.3754, 0.625, 0.2169], ["As", 0.6246, 0.375, 0.2169], ["As", 0.8754, 0.125, 0.2169], ["As", 0.6246, 0.875, 0.2169], ["As", 0.8754, 0.625, 0.2169], ["Al", 0.0, 0.25, 0.1735], ["Ga", 0.25, 0.0, 0.1735], ["Al", 0.0, 0.75, 0.1735], ["Ga", 0.25, 0.5, 0.1735], ["Al", 0.5, 0.25, 0.1735], ["Ga", 0.75, 0.0, 0.1735], ["Al", 0.5, 0.75, 0.1735], ["Ga", 0.75, 0.5, 0.1735], ["As", 0.1246, 0.125, 0.1302], ["As", 0.3754, 0.375, 0.1302], ["As", 0.1246, 0.625, 0.1302], ["As", 0.3754, 0.875, 0.1302], ["As", 0.6246, 0.125, 0.1302], ["As", 0.8754, 0.375, 0.1302], ["As", 0.6246, 0.625, 0.1302], ["As", 0.8754, 0.875, 0.1302], ["Al", 0.9979, 0.9999, 0.0856], ["Ga", 0.2497, 0.2474, 0.0872], ["Al", 0.9907, 0.5089, 0.0869], ["Ga", 0.2479, 0.7542, 0.0856], ["Al", 0.4979, 0.0059, 0.0846], ["Ga", 0.7421, 0.2538, 0.0846], ["Al", 0.5039, 0.4993, 0.0844], ["Ga", 0.7518, 0.748, 0.0834], ["As", 0.1161, 0.3754, 0.0473], ["As", 0.374, 0.1418, 0.04], ["As", 0.1151, 0.8725, 0.0412], ["As", 0.3793, 0.6333, 0.0422], ["As", 0.6162, 0.37, 0.0387], ["As", 0.8765, 0.1283, 0.0405], ["As", 0.6129, 0.8673, 0.0427], ["As", 0.8831, 0.6286, 0.0383], ["Al", 0.9771, 0.2859, 0.0006], ["Ga", 0.253, 0.9973, 0.0034], ["Al", 0.0308, 0.7367, 0.9865], ["Ga", 0.2319, 0.5123, 0.008], ["Al", 0.4686, 0.2778, 0.9825], ["Ga", 0.7368, 0.9987, 0.0044], ["Al", 0.433, 0.7444, 0.9776], ["Ga", 0.7624, 0.4865, 0.9978], ["Ga", 0.4932, 0.2319, 0.5773], ["O", 0.2133, 0.1601, 0.7765], ["O", 0.2455, 0.3841, 0.7327], ["O", 0.1285, 0.8094, 0.944], ["Ga", 0.9049, 0.2806, 0.9215], ["O", 0.1375, 0.6422, 0.4504], ["O", 0.2569, 0.7853, 0.8833], ["O", 0.433, 0.9021, 0.5645], ["Ga", 0.3837, 0.3851, 0.5145], ["O", 0.206, 0.2461, 0.8804], ["O", 0.9891, 0.1365, 0.8869], ["O", 0.2324, 0.8289, 0.6673], ["Ga", 0.5044, 0.0186, 0.8531], ["Ga", 0.6728, 0.2777, 0.8517], ["Ga", 0.125, 0.5036, 0.5319], ["Ga", 0.8169, 0.3419, 0.513], ["Ga", 0.1856, 0.4224, 0.6818], ["O", 0.5973, 0.5377, 0.6297], ["O", 0.3231, 0.8464, 0.8057], ["O", 0.8053, 0.6768, 0.5638], ["O", 0.1162, 0.4726, 0.8267], ["Ga", 0.5944, 0.9188, 0.5758], ["O", 0.4015, 0.3926, 0.575], ["O", 0.1026, 0.568, 0.7545], ["O", 0.7705, 0.1143, 0.6329], ["O", 0.1033, 0.7442, 0.8069], ["O", 0.2123, 0.0398, 0.9446], ["O", 0.8407, 0.3314, 0.4598], ["O", 0.765, 0.2304, 0.9023], ["Ga", 0.9879, 0.5719, 0.6588], ["O", 0.3831, 0.0245, 0.7314], ["O", 0.7556, 0.3394, 0.6736], ["Ga", 0.552, 0.7008, 0.6467], ["Ga", 0.635, 0.8531, 0.7824], ["O", 0.8989, 0.5509, 0.8098], ["O", 0.6249, 0.8395, 0.6237], ["Ga", 0.2965, 0.992, 0.7803], ["O", 0.7409, 0.9463, 0.5483], ["O", 0.686, 0.0265, 0.9511], ["O", 0.1726, 0.1569, 0.7013], ["O", 0.4627, 0.4906, 0.4801], ["O", 0.144, 0.1245, 0.4496], ["O", 0.9153, 0.3544, 0.7481], ["O", 0.6317, 0.4755, 0.7308], ["Ga", 0.6285, 0.9208, 0.6795], ["Ga", 0.3966, 0.9055, 0.5077], ["O", 0.6893, 0.5548, 0.9542], ["Ga", 0.0822, 0.0859, 0.7454], ["O", 0.4778, 0.4789, 0.8871], ["O", 0.3096, 0.3785, 0.6475], ["Ga", 0.1249, 0.1471, 0.9181], ["O", 0.6836, 0.2044, 0.7526], ["O", 0.8528, 0.5251, 0.6299], ["Ga", 0.6403, 0.6314, 0.7422], ["O", 0.9345, 0.9833, 0.4776], ["Ga", 0.038, 0.6179, 0.834], ["Ga", 0.9088, 0.3114, 0.6929], ["Ga", 0.5454, 0.0981, 0.7346], ["O", 0.5727, 0.3252, 0.9426], ["O", 0.7123, 0.438, 0.8693], ["Ga", 0.0109, 0.0474, 0.8418], ["Ga", 0.07, 0.8399, 0.6644], ["Ga", 0.6568, 0.2143, 0.6549], ["O", 0.7828, 0.7621, 0.4858], ["O", 0.3972, 0.0861, 0.8161], ["O", 0.5556, 0.8072, 0.9558], ["O", 0.9859, 0.7331, 0.634], ["O", 0.0056, 0.7867, 0.7143], ["O", 0.1254, 0.6049, 0.9761], ["O", 0.3261, 0.0424, 0.6432], ["Ga", 0.9509, 0.5129, 0.7555], ["O", 0.3538, 0.7691, 0.4809], ["Ga", 0.299, 0.2256, 0.7328], ["O", 0.6464, 0.6149, 0.4548], ["O", 0.8854, 0.5853, 0.7079], ["O", 0.68, 0.6706, 0.6868], ["Ga", 0.6965, 0.6416, 0.5171], ["Ga", 0.8401, 0.7557, 0.7116], ["O", 0.9091, 0.7879, 0.9565], ["Ga", 0.5229, 0.962, 0.9493], ["O", 0.5741, 0.161, 0.8715], ["O", 0.0416, 0.2419, 0.9536], ["Ga", 0.1271, 0.7583, 0.7515], ["O", 0.0255, 0.4018, 0.6706], ["O", 0.1251, 0.2236, 0.6194], ["O", 0.5467, 0.6906, 0.5329], ["O", 0.2817, 0.71, 0.7349], ["O", 0.5137, 0.0006, 0.4858], ["O", 0.0045, 0.8921, 0.8614], ["O", 0.0855, 0.1453, 0.5322], ["O", 0.0219, 0.582, 0.5684], ["O", 0.9819, 0.8594, 0.5466], ["Ga", 0.6043, 0.1424, 0.5064], ["O", 0.1772, 0.0229, 0.8372], ["Ga", 0.2587, 0.3086, 0.5978], ["Ga", 0.4547, 0.4543, 0.6267], ["Ga", 0.844, 0.212, 0.7706], ["O", 0.0244, 0.4664, 0.4909], ["O", 0.5646, 0.3624, 0.8125], ["Ga", 0.9533, 0.7288, 0.5779], ["O", 0.6138, 0.9243, 0.8296], ["O", 0.0374, 0.6604, 0.8874], ["O", 0.3121, 0.345, 0.8162], ["O", 0.7545, 0.7442, 0.7607], ["O", 0.8107, 0.2874, 0.8199], ["O", 0.3508, 0.884, 0.9751], ["Ga", 0.7229, 0.5062, 0.6654], ["Ga", 0.1624, 0.0879, 0.6469], ["O", 0.3385, 0.1736, 0.5757], ["O", 0.491, 0.1295, 0.96], ["O", 0.4047, 0.6177, 0.6485], ["O", 0.6423, 0.1441, 0.4497], ["Ga", 0.316, 0.0112, 0.5833], ["O", 0.1613, 0.9744, 0.597], ["Ga", 0.4349, 0.4402, 0.834], ["O", 0.7484, 0.194, 0.5275], ["O", 0.747, 0.4847, 0.5297], ["Ga", 0.2826, 0.9021, 0.9223], ["O", 0.5339, 0.7195, 0.7714], ["O", 0.4302, 0.9658, 0.9], ["Ga", 0.7751, 0.0981, 0.5733], ["O", 0.9703, 0.3913, 0.8848], ["O", 0.2902, 0.2793, 0.4825], ["Ga", 0.4135, 0.6331, 0.5084], ["O", 0.1556, 0.5803, 0.6676], ["O", 0.5816, 0.0841, 0.6781], ["Ga", 0.8587, 0.429, 0.8453], ["Ga", 0.1868, 0.661, 0.9224], ["Ga", 0.0475, 0.0047, 0.5588], ["O", 0.1514, 0.364, 0.5603], ["Ga", 0.588, 0.3393, 0.7578], ["Ga", 0.6291, 0.4608, 0.9172], ["Ga", 0.0271, 0.2502, 0.5726], ["O", 0.4632, 0.2456, 0.735], ["O", 0.272, 0.0019, 0.5202], ["Ga", 0.2171, 0.1442, 0.5018], ["O", 0.5481, 0.2982, 0.6258], ["O", 0.3584, 0.5576, 0.8005], ["O", 0.0279, 0.995, 0.6625], ["O", 0.9351, 0.1006, 0.5828], ["O", 0.2861, 0.5353, 0.5232], ["Ga", 0.986, 0.8103, 0.9096], ["O", 0.866, 0.364, 0.9738], ["O", 0.484, 0.8315, 0.6826], ["Ga", 0.1769, 0.8543, 0.8413], ["O", 0.2236, 0.5027, 0.9031], ["O", 0.6249, 0.9553, 0.7395], ["O", 0.3557, 0.3932, 0.9733], ["Ga", 0.1345, 0.3951, 0.8761], ["O", 0.902, 0.35, 0.5628], ["Ga", 0.8528, 0.887, 0.5104], ["Ga", 0.2836, 0.6765, 0.6786], ["Ga", 0.3762, 0.7106, 0.7824], ["Ga", 0.2737, 0.1879, 0.8313], ["Ga", 0.3581, 0.9351, 0.6836], ["Ga", 0.8597, 0.5134, 0.5722], ["Ga", 0.6296, 0.1721, 0.9283], ["Ga", 0.2226, 0.469, 0.7825], ["O", 0.1544, 0.9369, 0.7525], ["O", 0.5907, 0.0914, 0.5727], ["O", 0.9627, 0.0995, 0.7878], ["O", 0.3528, 0.6473, 0.9447], ["O", 0.7965, 0.8989, 0.6838], ["O", 0.9122, 0.1525, 0.7101], ["Ga", 0.3687, 0.4908, 0.929], ["O", 0.5089, 0.2664, 0.5215], ["Ga", 0.8725, 0.0398, 0.6696]]}, "structure_after_r2scan": {"lattice_angstrom": [[11.347, 0.0, 0.0], [0.0, 11.347, 0.0], [0.0, 0.0, 32.694]], "sites_fractional": [["Al", 0.0164, 0.0276, 0.4416], ["Ga", 0.2363, 0.2442, 0.4262], ["Al", 0.0376, 0.5272, 0.4448], ["Ga", 0.2448, 0.7342, 0.4325], ["Al", 0.537, 0.0291, 0.4313], ["Ga", 0.7525, 0.247, 0.4228], ["Al", 0.5322, 0.5204, 0.4361], ["Ga", 0.7386, 0.725, 0.4323], ["As", 0.1202, 0.3867, 0.3917], ["As", 0.3808, 0.1238, 0.3906], ["As", 0.1249, 0.8808, 0.3961], ["As", 0.3858, 0.6239, 0.3914], ["As", 0.6226, 0.3806, 0.3885], ["As", 0.8862, 0.1181, 0.389], ["As", 0.6299, 0.8733, 0.3921], ["As", 0.8872, 0.6186, 0.3949], ["Al", 0.0026, 0.2532, 0.347], ["Ga", 0.248, 0.9971, 0.3483], ["Al", 0.0024, 0.7523, 0.3499], ["Ga", 0.2541, 0.5019, 0.3476], ["Al", 0.5002, 0.2527, 0.3462], ["Ga", 0.7542, 0.999, 0.3466], ["Al", 0.501, 0.7522, 0.347], ["Ga", 0.7561, 0.5047, 0.3478], ["As", 0.1246, 0.125, 0.3037], ["As", 0.3754, 0.375, 0.3037], ["As", 0.1246, 0.625, 0.3037], ["As", 0.3754, 0.875, 0.3037], ["As", 0.6246, 0.125, 0.3037], ["As", 0.8754, 0.375, 0.3037], ["As", 0.6246, 0.625, 0.3037], ["As", 0.8754, 0.875, 0.3037], ["Al", 0.0, 0.0, 0.2603], ["Ga", 0.25, 0.25, 0.2603], ["Al", 0.0, 0.5, 0.2603], ["Ga", 0.25, 0.75, 0.2603], ["Al", 0.5, 0.0, 0.2603], ["Ga", 0.75, 0.25, 0.2603], ["Al", 0.5, 0.5, 0.2603], ["Ga", 0.75, 0.75, 0.2603], ["As", 0.1246, 0.375, 0.2169], ["As", 0.3754, 0.125, 0.2169], ["As", 0.1246, 0.875, 0.2169], ["As", 0.3754, 0.625, 0.2169], ["As", 0.6246, 0.375, 0.2169], ["As", 0.8754, 0.125, 0.2169], ["As", 0.6246, 0.875, 0.2169], ["As", 0.8754, 0.625, 0.2169], ["Al", 0.0, 0.25, 0.1735], ["Ga", 0.25, 0.0, 0.1735], ["Al", 0.0, 0.75, 0.1735], ["Ga", 0.25, 0.5, 0.1735], ["Al", 0.5, 0.25, 0.1735], ["Ga", 0.75, 0.0, 0.1735], ["Al", 0.5, 0.75, 0.1735], ["Ga", 0.75, 0.5, 0.1735], ["As", 0.1246, 0.125, 0.1302], ["As", 0.3754, 0.375, 0.1302], ["As", 0.1246, 0.625, 0.1302], ["As", 0.3754, 0.875, 0.1302], ["As", 0.6246, 0.125, 0.1302], ["As", 0.8754, 0.375, 0.1302], ["As", 0.6246, 0.625, 0.1302], ["As", 0.8754, 0.875, 0.1302], ["Al", 0.9987, 0.9986, 0.0861], ["Ga", 0.2501, 0.2466, 0.088], ["Al", 0.9917, 0.5069, 0.0869], ["Ga", 0.2486, 0.7525, 0.0864], ["Al", 0.499, 0.0036, 0.085], ["Ga", 0.7423, 0.252, 0.0853], ["Al", 0.5042, 0.4971, 0.0849], ["Ga", 0.7528, 0.7463, 0.0846], ["As", 0.1151, 0.3702, 0.0477], ["As", 0.3716, 0.1365, 0.0407], ["As", 0.1135, 0.8669, 0.0419], ["As", 0.3786, 0.6302, 0.0429], ["As", 0.6128, 0.3639, 0.0391], ["As", 0.8734, 0.123, 0.0409], ["As", 0.6119, 0.8613, 0.0435], ["As", 0.8788, 0.625, 0.0385], ["Al", 0.9741, 0.2801, 0.0025], ["Ga", 0.2514, 0.9903, 0.0049], ["Al", 0.0277, 0.7304, 0.9884], ["Ga", 0.2312, 0.507, 0.0098], ["Al", 0.4633, 0.269, 0.9842], ["Ga", 0.7368, 0.9895, 0.005], ["Al", 0.4303, 0.736, 0.9783], ["Ga", 0.7566, 0.4822, 0.9992], ["Ga", 0.4836, 0.2244, 0.5791], ["O", 0.2062, 0.1497, 0.7777], ["O", 0.2336, 0.3708, 0.7335], ["O", 0.1238, 0.8013, 0.9447], ["Ga", 0.8966, 0.2782, 0.9248], ["O", 0.1381, 0.6367, 0.4539], ["O", 0.2524, 0.7763, 0.8845], ["O", 0.4263, 0.9055, 0.565], ["Ga", 0.3738, 0.385, 0.5156], ["O", 0.1966, 0.2341, 0.8814], ["O", 0.9808, 0.1226, 0.8885], ["O", 0.2175, 0.8181, 0.6693], ["Ga", 0.4986, 0.0081, 0.8547], ["Ga", 0.6665, 0.267, 0.8536], ["Ga", 0.1153, 0.5039, 0.5329], ["Ga", 0.8039, 0.3383, 0.5138], ["Ga", 0.1709, 0.4109, 0.683], ["O", 0.5828, 0.5326, 0.6276], ["O", 0.3148, 0.835, 0.8065], ["O", 0.7908, 0.6713, 0.5658], ["O", 0.1108, 0.4615, 0.8288], ["Ga", 0.584, 0.9206, 0.5795], ["O", 0.3893, 0.3869, 0.5762], ["O", 0.0928, 0.553, 0.7561], ["O", 0.7712, 0.1138, 0.6358], ["O", 0.0976, 0.7313, 0.8083], ["O", 0.2069, 0.031, 0.9458], ["O", 0.8343, 0.322, 0.4616], ["O", 0.7587, 0.2253, 0.905], ["Ga", 0.974, 0.561, 0.66], ["O", 0.372, 0.0146, 0.7321], ["O", 0.7376, 0.3326, 0.6744], ["Ga", 0.5386, 0.6924, 0.6474], ["Ga", 0.6239, 0.84, 0.7834], ["O", 0.8926, 0.5396, 0.8114], ["O", 0.6121, 0.832, 0.6257], ["Ga", 0.2898, 0.9815, 0.7819], ["O", 0.7254, 0.9463, 0.5499], ["O", 0.6819, 0.0188, 0.9525], ["O", 0.1607, 0.1436, 0.7022], ["O", 0.4548, 0.489, 0.4815], ["O", 0.1391, 0.1225, 0.4504], ["O", 0.8961, 0.347, 0.7489], ["O", 0.614, 0.4633, 0.7343], ["Ga", 0.6152, 0.9102, 0.6811], ["Ga", 0.393, 0.9059, 0.5077], ["O", 0.6812, 0.547, 0.9551], ["Ga", 0.0758, 0.0757, 0.7477], ["O", 0.4702, 0.4695, 0.8877], ["O", 0.2959, 0.3714, 0.6488], ["Ga", 0.115, 0.1356, 0.9198], ["O", 0.671, 0.1906, 0.7557], ["O", 0.8404, 0.5158, 0.6303], ["Ga", 0.6283, 0.6187, 0.743], ["O", 0.9447, 0.9855, 0.487], ["Ga", 0.0316, 0.6056, 0.8356], ["Ga", 0.8897, 0.3024, 0.6938], ["Ga", 0.5363, 0.0879, 0.7357], ["O", 0.5655, 0.3167, 0.9435], ["O", 0.7052, 0.4286, 0.8699], ["Ga", 0.0039, 0.0356, 0.8434], ["Ga", 0.0557, 0.8312, 0.6663], ["Ga", 0.6428, 0.2022, 0.6533], ["O", 0.7723, 0.7631, 0.4875], ["O", 0.3899, 0.0746, 0.8179], ["O", 0.5531, 0.7989, 0.9567], ["O", 0.9702, 0.7236, 0.6372], ["O", 0.9943, 0.7832, 0.7174], ["O", 0.1229, 0.5997, 0.9782], ["O", 0.3086, 0.0298, 0.6437], ["Ga", 0.9402, 0.5025, 0.7567], ["O", 0.3472, 0.7689, 0.4824], ["Ga", 0.2886, 0.2131, 0.7327], ["O", 0.6392, 0.6134, 0.4567], ["O", 0.8773, 0.58, 0.7096], ["O", 0.6645, 0.6545, 0.6875], ["Ga", 0.684, 0.6388, 0.5171], ["Ga", 0.8311, 0.7461, 0.7134], ["O", 0.905, 0.7805, 0.9585], ["Ga", 0.5193, 0.9533, 0.9507], ["O", 0.5717, 0.1473, 0.8732], ["O", 0.035, 0.2342, 0.9548], ["Ga", 0.1177, 0.7521, 0.7532], ["O", 0.0099, 0.3925, 0.6733], ["O", 0.1112, 0.2194, 0.621], ["O", 0.5353, 0.6847, 0.535], ["O", 0.2692, 0.6985, 0.7362], ["O", 0.5074, 0.004, 0.4852], ["O", 0.0003, 0.88, 0.8626], ["O", 0.0855, 0.1494, 0.534], ["O", 0.0097, 0.5797, 0.57], ["O", 0.9641, 0.8547, 0.5508], ["Ga", 0.5932, 0.1508, 0.5005], ["O", 0.1708, 0.0121, 0.8381], ["Ga", 0.2458, 0.3035, 0.5987], ["Ga", 0.4402, 0.4475, 0.6274], ["Ga", 0.8342, 0.2004, 0.7714], ["O", 0.0134, 0.4672, 0.4925], ["O", 0.554, 0.3466, 0.815], ["Ga", 0.9377, 0.7239, 0.5807], ["O", 0.606, 0.9135, 0.8303], ["O", 0.0325, 0.65, 0.8888], ["O", 0.3035, 0.3333, 0.8177], ["O", 0.7426, 0.7324, 0.7615], ["O", 0.8036, 0.274, 0.8214], ["O", 0.3478, 0.8758, 0.9762], ["Ga", 0.7067, 0.4961, 0.6625], ["Ga", 0.1465, 0.0794, 0.6459], ["O", 0.3287, 0.1687, 0.5789], ["O", 0.4858, 0.1203, 0.9614], ["O", 0.3928, 0.6075, 0.6513], ["O", 0.634, 0.1445, 0.4463], ["Ga", 0.3, 0.0067, 0.5823], ["O", 0.1439, 0.9741, 0.5948], ["Ga", 0.4259, 0.4294, 0.8351], ["O", 0.7271, 0.1929, 0.5292], ["O", 0.7352, 0.4816, 0.5298], ["Ga", 0.2774, 0.8932, 0.9238], ["O", 0.5229, 0.7081, 0.7725], ["O", 0.4252, 0.956, 0.9015], ["Ga", 0.7607, 0.0973, 0.5746], ["O", 0.9633, 0.3815, 0.886], ["O", 0.2825, 0.2801, 0.4836], ["Ga", 0.403, 0.6314, 0.509], ["O", 0.1417, 0.5693, 0.6692], ["O", 0.5736, 0.074, 0.6795], ["Ga", 0.8516, 0.4165, 0.8463], ["Ga", 0.1824, 0.6517, 0.9242], ["Ga", 0.0323, 0.0043, 0.5537], ["O", 0.1364, 0.3675, 0.564], ["Ga", 0.5758, 0.3262, 0.76], ["Ga", 0.6225, 0.452, 0.918], ["Ga", 0.0156, 0.2485, 0.5731], ["O", 0.4519, 0.2337, 0.7367], ["O", 0.2669, 0.0011, 0.5204], ["Ga", 0.2117, 0.1431, 0.5015], ["O", 0.5328, 0.2945, 0.6283], ["O", 0.348, 0.5458, 0.8014], ["O", 0.0145, 0.9862, 0.6637], ["O", 0.9216, 0.1008, 0.5793], ["O", 0.2776, 0.5343, 0.5262], ["Ga", 0.9803, 0.7995, 0.9111], ["O", 0.863, 0.3602, 0.976], ["O", 0.4697, 0.8218, 0.6836], ["Ga", 0.1695, 0.8429, 0.843], ["O", 0.2169, 0.4912, 0.9055], ["O", 0.6104, 0.9423, 0.7407], ["O", 0.3521, 0.3868, 0.9753], ["Ga", 0.128, 0.3842, 0.8782], ["O", 0.888, 0.346, 0.5636], ["Ga", 0.8411, 0.8858, 0.5128], ["Ga", 0.2691, 0.6655, 0.6799], ["Ga", 0.3656, 0.6983, 0.7831], ["Ga", 0.2657, 0.1765, 0.8326], ["Ga", 0.3439, 0.9256, 0.6842], ["Ga", 0.8489, 0.5097, 0.5717], ["Ga", 0.6238, 0.1632, 0.9301], ["Ga", 0.213, 0.4556, 0.7836], ["O", 0.1465, 0.9268, 0.7544], ["O", 0.5862, 0.0903, 0.5868], ["O", 0.9563, 0.0901, 0.7894], ["O", 0.3488, 0.6384, 0.9455], ["O", 0.7841, 0.8883, 0.686], ["O", 0.8966, 0.1446, 0.713], ["Ga", 0.3636, 0.4813, 0.9304], ["O", 0.4957, 0.2595, 0.5235], ["Ga", 0.8603, 0.0303, 0.673]]}, "definitions": "The barrier for holes is the channel's valence edge less the insulator's, and that for electrons is the insulator's conduction edge less the channel's. By our own rule, the glass's valence edge passes over one filled level for every 20 anions, which in oxides usually puts it 0.2 to 0.7 eV under the highest, and with nitrogen can put it further. Its conduction edge passes over up to as many empty levels that are spread over fewer than ten atoms.", "run_times": ["r²SCAN and HSE06 on the channel's crystal in our DFT code (8 atoms): 41 s on 16 vCPUs (AMD EPYC).", "melt, quench and vibrations of the glass with PET-MAD, 6 runs (125 atoms): 2,142 to 2,286 s each on 4 vCPUs (AMD EPYC).", "r²SCAN relaxation of the glass in our DFT code, 6 runs (125 atoms): 135 to 645 s each on 16 vCPUs (AMD EPYC, Intel Xeon).", "levels of the glass in our DFT code, once with HSE06 and twice with dielectric-dependent PBE0, 6 runs (125 atoms): 434 to 827 s each on 16 vCPUs (AMD EPYC).", "melt and quench of the insulator on the channel with PET-MAD, 10 runs (255 atoms): 615 to 2,002 s each on 16 vCPUs (AMD EPYC, Intel Xeon).", "r²SCAN relaxation of the stack in our DFT code, 10 runs (255 atoms): 209 to 672 s each on 16 vCPUs (AMD EPYC, Intel Xeon)."]}